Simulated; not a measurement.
{"formula": "Sb2S3", "space_group": "Pnma", "property": "a dopant's or impurity's charge states, levels and formation energy", "of": {"defect": "P on Sb's site", "site": ["Sb", "4c", 0.029, 0.25, 0.1735]}, "series": ["Guests on Sb's site in Sb2S3 (Pnma)", "P on Sb's site in different crystals"], "results": {"r²SCAN+rVV10": {"method": {"name": "r²SCAN+rVV10 supercell at one k-point, searched from several starting structures in PBEsol, corrected for its size, and set against HSE06's band edges, with the energies of the states that are stable or nearly so from a larger supercell of 120 atoms at four k-points", "program": "VASP 6.6.1 for the supercells and the alignment of the band edges, and our DFT code for the host's permittivities, gap in HSE06 and competing phases, with our own scripts for the search, the relaxations and the size correction", "known_error": "As it's run here, against 16 measured levels of s and p elements on a site (12 in Si or Ge), this method was 0.09 eV off on average, or 7% of the gap (34% at worst), where guessing mid-gap is 31% off. That passed our mark. It gave no value for 2 more. The tests of the method as it's run here weren't blind: the calculation, and our rules for which values count, were refined after results on those cases had been seen, though nothing was fitted to them. Formation energies were checked only for 8 interstitial 3d metals in Si, and were 0.43 eV (16%) from measured ones on average, and mostly too low.", "formation_energies": "They are VASP's, all raised by 0.01 eV, which is our DFT code's difference from it on single points at a charge of 0, each with its own elements. That is because VASP's PAW files here are lighter."}, "values": {"host_band_gap_in_HSE06_eV": 1.83, "stable_charges": [2, 0, -2], "transition_levels": [{"charges": "+2/0", "above_valence_band_eV": 0.52, "below_conduction_band_eV": 1.31}, {"charges": "0/-2", "above_valence_band_eV": 1.5, "below_conduction_band_eV": 0.32}], "formation_energy_with_fermi_level_at_valence_band_top_eV": {"+2": -0.52, "+1": 0.17, "0": 0.52, "-1": 2.27, "-2": 3.52}, "formation_energy_with_fermi_level_in_mid_gap_eV": 0.52, "growth_for_these_energies": {"favours_the_defect": "most", "chemical_potentials_from_elements_at_0_K_eV": {"P": 0.0, "Sb": -0.14}, "in_equilibrium_with": ["elemental P", "solid SbPS₄ from the Materials Project"]}, "capture_of_a_carrier": {"check_of_the_relaxation_energy": {"method": "r²SCAN+rVV10 in VASP, on its own structures, corrected for each cell's size", "in_the_first_supercell_at_one_k_point_eV": 0.63, "in_120_atoms_with_four_k_points_eV": 0.73}, "charge_before": 2, "captures": "electron", "zero_phonon_line_eV": 1.14, "relaxation_energy_eV": 0.63, "mean_phonon_energy_meV": null, "huang_rhys_factor": null, "classical_barrier_to_nonradiative_capture_eV": null, "emission_peak_if_radiative_eV": 0.51, "emission_width_at_300_K_eV": null}}, "bader_charges": {"method": "Bader's partition of r²SCAN+rVV10's density in our DFT code, on VASP's structures and spins, in units of e. They are usually much smaller than formal charges.", "by_the_cell's_charge": {"+2": {"guest": 1.55, "atom_that_it_replaces": 1.28, "nearest_neighbours": [{"element": "S", "count": 3, "mean_charge": -0.8, "in_the_perfect_crystal": -0.85}]}, "0": {"guest": 0.89, "atom_that_it_replaces": 1.28, "nearest_neighbours": [{"element": "S", "count": 3, "mean_charge": -0.75, "in_the_perfect_crystal": -0.85}]}, "−2": {"guest": 0.46, "atom_that_it_replaces": 1.28, "nearest_neighbours": [{"element": "S", "count": 2, "mean_charge": -0.8, "in_the_perfect_crystal": -0.86}]}}}, "second_code": {"method": "Our DFT code repeated the stable states in r²SCAN+rVV10 as single points on VASP's structures and spins, with its own PAW files and its own energies of the elements. It then searched each for a lower electronic state, with the spin free and the atoms held. The structures, the band edges, any change in a larger supercell and any hydrogen-like estimate are taken from the first calculation, so those aren't checked.", "levels_above_valence_band": {"(+2/0)": {"VASP_eV": 0.52, "dft_eV": 0.5, "difference_as_percent_of_the_gap": -0.9}, "(0/−2)": {"VASP_eV": 1.5, "dft_eV": 1.51, "difference_as_percent_of_the_gap": 0.4}}, "formation_energy_from_the_elements_in_mid_gap": {"VASP_eV": 0.64, "dft_eV": 0.65, "difference_as_percent": 1.6}, "search_by_charge": {"+2": "It found no state more than 0.05 eV lower.", "0": "It found no state more than 0.05 eV lower.", "−2": "It found no state more than 0.05 eV lower."}}, "g0w0": {"method": "Our DFT code ran G₀W₀ from r²SCAN, without spin–orbit coupling, on the host's own cell, with a k-mesh of 4×2×2, and on the defect's closed shells, with the supercell's 60 sites and one k-point. A closed shell's quasiparticle gives the level with the atoms held, and our own code corrects that for the cell's size, taking its charge as a point. VASP's energy of the relaxation that follows is added where an electron leaves, and subtracted where one arrives. A level that takes several electrons at once is the mean of its steps. These levels weren't converged in the cell's size or checked against measurements, and a d or f level can depend strongly on the functional from which G₀W₀ starts.", "host's_gap_eV": 1.91, "levels": {"(+2/0)": {"r²SCAN+rVV10's_level_as_percent_of_HSE06's_gap": 28, "no_value_in_G₀W₀": "Some of the charge went to a band."}}}}, "HSE06": {"method": {"name": "HSE06 supercell at one k-point, with the atoms relaxed from where r²SCAN+rVV10 left them after a search in PBEsol, and corrected for its size, with r²SCAN+rVV10's changes of energy in a larger supercell of 120 atoms at four k-points", "program": "Our DFT code, after the semilocal runs in VASP 6.6.1, with our own scripts for the search, the relaxations and the size correction", "known_error": "As it's run here, against 18 measured levels of s and p elements on a site (13 in Si or Ge), this method was 0.08 eV off on average, or 9% of the gap (36% at worst), and mostly too high, where guessing mid-gap is 32% off. That passed our mark. The tests of the method as it's run here weren't blind: the calculation, and our rules for which values count, were refined after results on those cases had been seen, though nothing was fitted to them."}, "values": {"host_band_gap_eV": 1.84, "stable_charges": [2, 0, -2], "transition_levels": [{"charges": "+2/0", "above_valence_band_eV": 0.5, "below_conduction_band_eV": 1.33}, {"charges": "0/-2", "above_valence_band_eV": 1.56, "below_conduction_band_eV": 0.27}]}}, "DD-RSH-CAM": {"method": {"name": "DD-RSH-CAM supercell at one k-point, with the atoms relaxed from where r²SCAN+rVV10 left them after a search in PBEsol, and corrected for its size, with r²SCAN+rVV10's changes of energy in a larger supercell of 120 atoms at four k-points", "program": "Our DFT code, after the semilocal runs in VASP 6.6.1, with our own scripts for the search, the relaxations and the size correction", "known_error": "As it's run here, against 16 measured levels of s and p elements on a site (13 in Si or Ge), this method was 0.10 eV off on average, or 10% of the gap (42% at worst), and mostly too high, where guessing mid-gap is 31% off. That passed our mark. It gave no value for 2 more. The tests of the method as it's run here weren't blind: the calculation, and our rules for which values count, were refined after results on those cases had been seen, though nothing was fitted to them."}, "values": {"host_band_gap_eV": 1.81, "stable_charges": [2, 0, -2], "transition_levels": [{"charges": "+2/0", "above_valence_band_eV": 0.5, "below_conduction_band_eV": 1.31}, {"charges": "0/-2", "above_valence_band_eV": 1.56, "below_conduction_band_eV": 0.25}]}}}, "agreement": "The functionals r²SCAN+rVV10, HSE06 and DD-RSH-CAM agree that this defect can turn positive (a donor level) or negative (an acceptor level), and that it is stable at a charge of +2, 0 and −2. A level counts here however deep it is, and needn't dope the crystal. Of the levels that can be compared, (0/−2) differs most: r²SCAN+rVV10, HSE06 and DD-RSH-CAM put it 82%, 85% and 86% of the way up their gaps, and differ by 4% of the gap. These results aren't independent: the hybrids start from r²SCAN+rVV10's structures and spins, or from each other's, and try no other charge, and r²SCAN+rVV10 takes HSE06's band edges.", "formation_energy_from_the_elements_in_mid_gap": {"about": "The guest comes from its element at 0 K, and any atom that it replaces returns to its own, so no compound limits their chemical potentials. The Fermi level is in the middle of HSE06's gap, and each method has its own lowest charge there. The elements have r²SCAN's structures and magnetic orders in each method, but for weak moments and moves worth under 0.05 eV, and any change that r²SCAN found in a larger supercell is added in each. Unless it's noted otherwise, the r²SCAN and rev-vdW-DF2 values are VASP's, shifted by our DFT code's difference from it on single points in r²SCAN. The HSE06 value comes from the same code and supercells as its levels, with no dispersion forces. The rev-vdW-DF2 value comes from single points in VASP on r²SCAN's structures and spins, at each charge within 0.5 eV of the lowest in r²SCAN. HSE06's and rev-vdW-DF2's formation energies haven't been checked against measurements.", "r²SCAN+rVV10": {"program": "VASP, shifted towards our DFT code", "charge": 0, "energy_eV": 0.65}, "HSE06": {"program": "our DFT code", "charge": 0, "energy_eV": 0.57, "by_charge_with_fermi_level_at_valence_band_top_eV": {"+2": -0.44, "0": 0.57, "−2": 3.69}}, "rev-vdW-DF2": {"program": "VASP, shifted towards our DFT code", "charge": 0, "energy_eV": 0.59}, "agreement": {"on_the_sign": "they agree", "spread_eV": 0.08, "spread_as_percent_of_the_mean_size": 13}}, "explaining_quantities": {"about": "These are for the first supercell, and the charges that came out stable, except those whose energy is only an estimate. Each functional relaxes from the last one's structure, and stops once it's predicted to gain under 8 meV more (16 in r²SCAN, after its first step), so distances may be a few hundredths of an Å off its own minimum, or still the last one's. One k-point can split bonds that should be equal, by as much as 6% for a soft centre in a narrow gap, and so a splitting of that size doesn't show a real distortion. A guest's move off its site may be false too. Orbitals are Kohn–Sham ones at the supercell's one k-point, which misses the band edges, and count from that functional's own valence-band top with no correction for the cell's charge, so they aren't transition levels. The nearest atoms needn't all be bonded.", "host_band_edges_on_r²SCAN+rVV10's_structure_with_the_mean_potentials_aligned": {"r²SCAN+rVV10": {"valence_band_top_eV": 0.0, "conduction_band_bottom_eV": 1.45}, "HSE06": {"valence_band_top_eV": -0.23, "conduction_band_bottom_eV": 1.6}}, "host_static_permittivity_in_r²SCAN_principal_values": [11.1, 76.5, 126.2], "r²SCAN+rVV10": {"moments_and_shares": "within VASP's atomic spheres", "nearest_atoms_of_the_replaced_atom_Å": {"S": [2.53, 2.54, 2.55, 3.11, 3.13, 3.16]}, "by_charge": {"+2": {"nearest_atoms_Å": {"S": [1.98, 2.0, 2.0, 3.71, 3.74], "Sb": [2.84]}, "guest_off_its_site_Å": 1.75, "largest_move_of_a_host_atom_Å": 0.45, "the_cell's_moment_μB": 0, "highest_filled_orbital": {"eV": -0.14, "percent_on_the_guest": 0}, "lowest_empty_orbital": {"eV": 1.05, "percent_on_the_guest": 16}}, "0": {"nearest_atoms_Å": {"S": [2.16, 2.16, 2.16, 3.26, 3.28, 3.51]}, "guest_off_its_site_Å": 0.42, "largest_move_of_a_host_atom_Å": 0.27, "the_cell's_moment_μB": 0, "highest_filled_orbital": {"eV": -0.11, "percent_on_the_guest": 6}, "lowest_empty_orbital": {"eV": 1.67, "percent_on_the_guest": 4}}, "-2": {"nearest_atoms_Å": {"S": [2.14, 2.15, 3.31, 3.43, 3.44], "Sb": [2.66]}, "guest_off_its_site_Å": 1.23, "largest_move_of_a_host_atom_Å": 0.94, "the_cell's_moment_μB": 0, "highest_filled_orbital": {"eV": 0.21, "percent_on_the_guest": 15}, "lowest_empty_orbital": {"eV": 1.76, "percent_on_the_guest": 0}}}}, "HSE06": {"moments_and_shares": "Hirshfeld's and Voronoi's, in our DFT code", "nearest_atoms_of_the_replaced_atom_Å": {"S": [2.51, 2.53, 2.53, 3.12]}, "by_charge": {"+2": {"nearest_atoms_Å": {"S": [1.98, 2.0, 2.0], "Sb": [2.8]}, "guest_off_its_site_Å": 1.75, "largest_move_of_a_host_atom_Å": 0.53, "the_cell's_moment_μB": 0, "highest_filled_orbital": {"eV": -0.19, "percent_on_the_guest": 0}, "lowest_empty_orbital": {"eV": 1.51, "percent_on_the_guest": 15}}, "0": {"nearest_atoms_Å": {"S": [2.16, 2.16, 2.16, 3.25]}, "guest_off_its_site_Å": 0.38, "largest_move_of_a_host_atom_Å": 0.27, "the_cell's_moment_μB": 0, "highest_filled_orbital": {"eV": -0.17, "percent_on_the_guest": 6}, "lowest_empty_orbital": {"eV": 2.09, "percent_on_the_guest": 4}}, "-2": {"nearest_atoms_Å": {"S": [2.13, 2.15, 3.33], "Sb": [2.64]}, "guest_off_its_site_Å": 1.28, "largest_move_of_a_host_atom_Å": 0.98, "the_cell's_moment_μB": 0, "highest_filled_orbital": {"eV": 0.17, "percent_on_the_guest": 17}, "lowest_empty_orbital": {"eV": 2.21, "percent_on_the_guest": 0}}}}, "DD-RSH-CAM": {"moments_and_shares": "Hirshfeld's and Voronoi's, in our DFT code", "nearest_atoms_of_the_replaced_atom_Å": {"S": [2.51, 2.53, 2.53, 3.12]}, "by_charge": {"+2": {"nearest_atoms_Å": {"S": [1.98, 2.0, 2.0], "Sb": [2.8]}, "guest_off_its_site_Å": 1.76, "largest_move_of_a_host_atom_Å": 0.52, "the_cell's_moment_μB": 0, "highest_filled_orbital": {"eV": -0.2, "percent_on_the_guest": 0}, "lowest_empty_orbital": {"eV": 1.53, "percent_on_the_guest": 14}}, "0": {"nearest_atoms_Å": {"S": [2.15, 2.16, 2.16, 3.25]}, "guest_off_its_site_Å": 0.38, "largest_move_of_a_host_atom_Å": 0.28, "the_cell's_moment_μB": 0, "highest_filled_orbital": {"eV": -0.18, "percent_on_the_guest": 6}, "lowest_empty_orbital": {"eV": 2.06, "percent_on_the_guest": 4}}, "-2": {"nearest_atoms_Å": {"S": [2.13, 2.15, 3.33], "Sb": [2.65]}, "guest_off_its_site_Å": 1.27, "largest_move_of_a_host_atom_Å": 0.98, "the_cell's_moment_μB": 0, "highest_filled_orbital": {"eV": 0.16, "percent_on_the_guest": 17}, "lowest_empty_orbital": {"eV": 2.19, "percent_on_the_guest": 0}}}}}, "structure": {"host": {"relaxed_in": "r²SCAN+rVV10", "relaxed_by": "our DFT code", "cell": {"a": 11.467, "b": 3.841, "c": 11.223}, "sites": [["Sb", "4c", 0.029, 0.25, 0.1735], ["Sb", "4c", 0.3524, 0.25, 0.9652], ["S", "4c", 0.0497, 0.25, 0.6223], ["S", "4c", 0.2047, 0.25, 0.3092], ["S", "4c", 0.3759, 0.25, 0.561]], "starting_structure": "a calculated one from the Materials Project"}, "defect_in_r²SCAN+rVV10": {"supercell_vectors_Å": [[0.0, 0.0, -11.223], [0.0, -11.467, 0.0], [-11.522, 0.0, 0.0]], "the_16_nearest_atoms_from_the_guest_by_charge_Å": {"+2": [["S", 0.01, 0.73, -1.84], ["S", -1.71, -0.72, 0.74], ["S", 1.7, -0.77, 0.74], ["Sb", -0.02, 2.23, 1.75], ["S", 1.85, 3.22, -0.01], ["S", -1.9, 3.21, -0.02], ["S", 1.84, 1.42, 3.39], ["S", -1.88, 1.41, 3.4], ["S", -0.02, -3.55, 2.23], ["S", 1.86, -2.57, -2.82], ["S", -1.88, -2.58, -2.82], ["Sb", -3.86, -1.76, -0.78], ["S", 3.77, 0.39, -2.07], ["S", -3.78, 0.39, -2.08], ["Sb", 3.89, -1.75, -0.78], ["Sb", 2.01, -0.38, -3.92]], "0": [["S", 1.67, 0.68, 1.19], ["S", -1.67, 0.67, 1.2], ["S", -0.01, 1.6, -1.45], ["S", 1.91, -1.34, -2.28], ["S", -1.94, -1.34, -2.28], ["S", -0.03, -2.26, 2.68], ["Sb", 3.78, -0.44, -0.06], ["Sb", -3.78, -0.43, -0.05], ["Sb", 1.92, 0.91, -3.28], ["Sb", -1.95, 0.92, -3.28], ["Sb", -0.01, 3.29, 2.34], ["S", -0.03, -4.13, -0.18], ["S", 3.79, 1.62, -1.5], ["S", -3.81, 1.62, -1.5], ["Sb", 1.85, -1.13, 3.91], ["Sb", -1.92, -1.13, 3.9]], "-2": [["S", -1.09, 1.74, 0.6], ["S", 0.45, -1.03, 1.83], ["Sb", -2.64, 0.04, -0.31], ["S", 0.69, -3.08, -0.98], ["S", 2.75, 1.92, 0.73], ["S", -1.29, -0.21, -3.19], ["S", 0.66, 2.67, -2.27], ["Sb", -1.33, 0.13, 3.46], ["S", -3.14, -1.12, 1.9], ["Sb", -1.23, -3.72, 0.69], ["S", 2.59, -0.23, -3.18], ["Sb", 2.63, 0.14, 3.19], ["S", -3.19, -3.1, -0.97], ["Sb", 4.5, 0.72, -0.45], ["Sb", -1.25, 2.17, -3.86], ["Sb", 2.66, -3.76, 0.84]]}}}, "notes": {"on all the methods": ["Charges from +2 to −2 were calculated, in a supercell of 60 atoms whose images lie 11.2 Å apart. There, at one mean-value k-point, away from Γ, VASP relaxed 106 defect structures with PBEsol, and then, with r²SCAN+rVV10, the best at each charge that the defect held. A relaxation stops, often at its first step in the second functional, once it is predicted to gain under 4 meV more in the first or 8 meV in the second (16 after its first step), and that gain is counted. One that runs out of steps may have up to 50 meV left. The size correction (after Kumagai and Oba) uses a static permittivity of 11 to 126 by axis. Of the structures in PBEsol, 52 began from random distortions on the reported site, at charges of +2, +1, 0, −1 and −2. Where PBEsol left other forms near the best there, the lowest few were relaxed in r²SCAN+rVV10 too. Last, seven in PBEsol began from the best structure of a nearby charge. That stage, with its finds carried to nearby charges, lowered the first supercell's own state by 0.11 eV at −2. Since the first supercell's size can decide between close structures, one more of them, at a charge of +2, was relaxed in r²SCAN+rVV10 in a larger one too. No clearly lower state came of that. Each of two sites of Sb had its own search through the charges. The numbers here are for the site Sb1, on which the defect costs least in r²SCAN+rVV10, to within 0.1 eV, in mid-gap.", "The levels on the other site are only for information, and are from r²SCAN+rVV10's energies in the first supercell, counted from HSE06's valence-band top. On Sb2 it costs as much in mid-gap, and has (+2/0) at 0.36 eV; (0/−2) unsettled at 1.61 eV. So a lower state on another site may have been missed.", "An electron that might trap itself beside it wasn't sought.", "Only the nearest neighbours are listed, so longer bonds may be left out.", "An element's sites are numbered in the order in which the structure lists them.", "Every value leaves out spin–orbit coupling, which in r²SCAN+rVV10 narrows the host's gap by 0.06 eV (4%).", "The host was relaxed with its symmetry kept. On a coarser k-mesh that both codes took, VASP's gap with the supercell's PAW files differs from our DFT code's in HSE06 by −0.042 eV (−2.3%), and in DD-RSH-CAM by −0.082 eV (−4.5%). The conduction-band bottom is set by our DFT code's gap, so depths below it from VASP's cells would change by as much against VASP's own.", "DD-RSH-CAM's share of exact exchange comes from the electronic permittivity in r²SCAN, and wasn't made self-consistent. Fitted to the screening in the random-phase approximation on r²SCAN's bands, its inverse range is 1.24 Å⁻¹.", "The search can still miss a lower structure. In 91 settled defects of a random sample, twelve further random starting structures at each charge that they held lowered the least energy at some Fermi level by over 0.1 eV in 11, in r²SCAN's first supercell. The median of those falls was 0.4 eV (17% of the gap), and the largest 1.9 eV. Counting unstable charges too, 27 of 424 states fell by over 0.1 eV. This record's values include no such further random structures.", "At a charge of −2, the stage with random starts replaced the search's earlier state, for a gain of under 0.5 eV. That earlier state didn't go on to any larger supercell or hybrid, where it could be the lower. ", "To scale any error here, 0.1 eV is 5.5% of this crystal's gap in HSE06. The tests and other runs of ours that the methods' notes cite mostly used earlier builds of the programs."], "on r²SCAN+rVV10": ["Aligned by the mean electrostatic potential, HSE06's valence-band top lies 0.23 eV below r²SCAN+rVV10's, and its conduction-band bottom 0.15 eV above r²SCAN+rVV10's, whose gap is 1.45 eV with the supercell's settings. Unless it is said below, a deep level stays put while those edges move, so its depth changes by that edge's shift.", "With r²SCAN+rVV10, VASP also relaxed the states that are stable or nearly so in a larger supercell, of 120 atoms whose images lie 16.0 Å apart, and corrected them likewise. That changed their energies by +0.07 eV at +2, −0.01 eV at +1, −0.03 eV at 0, 0.00 eV at −1 and 0.00 eV at −2. In that cell they and the perfect crystal were last relaxed with four k-points in place of one, which by itself changed their energies by up to 0.02 eV. The results include those changes, while the structures and the relaxation that follows a capture are the first cell's. Any other charge takes the change of the nearest one that was repeated. Counting from the valence-band top, the first cell alone gave (+2/0) at 0.57 eV; (0/−2) at 1.49 eV.", "The level (+2/0) takes more than one electron at once (negative U), and there the charge +1 lies 0.17 eV higher. The level (0/−2) takes more than one electron at once (negative U), and there the charge −1 lies 0.25 eV higher.", "At a charge of 0, it has 3 S at 2.16 Å, where Sb had 3 S at 2.54 Å, and lies 0.4 Å off the site. At a charge of +2, it has 3 S at 1.98 to 2.00 Å, where Sb had 3 S at 2.54 Å, and lies 1.7 Å off the site. At a charge of −2, it has 2 S at 2.15 Å, where Sb had 3 S at 2.54 Å (of which 2 S are now 3.43 to 3.56 Å away), and lies 1.2 Å off the site, and one Sb atom has moved 0.9 Å off its site.", "At a charge of +2 the defect can capture an electron from the conduction-band bottom, which frees 1.14 eV. The atoms then move, by 7.8 amu^½ Å in mass-weighted distance, and give 0.63 eV to phonons, so the emission peaks at 0.51 eV. Of that relaxation, 0.06 eV is the correction for the cell's size, mostly for the ions' polarisation beyond it. The motion and its forces are only those within the cell. Any error in HSE06's gap passes into these energies. So this capture's relaxation probably includes a step from one well to another, which one pair of parabolas doesn't describe, and no phonon energy, Huang–Rhys factor, barrier or width is given. This capture is at the level (+2/+1), 0.69 eV above the valence-band top and 1.14 eV below the conduction-band bottom. That isn't among the levels above, since the state at a charge of +1 misses being stable by 0.17 eV where it comes nearest. In that state, with one unpaired electron and 64% of the atoms' spin on one P and two S, it has 3 S at 2.07 Å, where Sb had 3 S at 2.54 Å, and lies 0.7 Å off the site. In our tests of an earlier version of this method in GaN, emission peaks were 0.15 to 0.9 eV too low, or 4 to 26% of its gap.", "With the Fermi level less than 0.26 eV above the valence-band top, or less than 0.07 eV below the conduction-band bottom, its energy is below zero, so it would form until it had pushed the Fermi level back.", "The chemical potentials rest on energies at 0 K in r²SCAN+rVV10, by our DFT code, of the elements, the host and any competing phases, each relaxed within its symmetry and searched for lower magnetic states in small cells. Those phases were picked from lists of known and predicted crystals by earlier calculations and learned potentials' estimates, so one may have been missed. Unmeasured cells that seem to be only the host with a little of the guest weren't counted."], "on HSE06": ["Our DFT code then relaxed the perfect cell and five of the defect's structures in HSE06, on the same lattice but without dispersion forces. The perfect cell's atoms moved by up to 0.03 Å, which gained 0.14 eV, and the defect's structures were given the same moves beforehand. The valence-band top and the gap of 1.84 eV are HSE06's by our DFT code for the crystal's own cell, whose atoms were relaxed likewise, but on a k-mesh and with its symmetry kept. That widened the gap by 0.01 eV.", "At each structure's end our DFT code searched for a lower electronic state, with the net spin free. The atoms were held in that search, so it can miss a state that is lower only once they have moved. For the states that count it found none more than 0.03 eV lower.", "With r²SCAN+rVV10, VASP also relaxed the states that are stable or nearly so in a larger supercell, of 120 atoms whose images lie 16.0 Å apart, and corrected them likewise. That changed their energies by +0.07 eV at +2, −0.01 eV at +1, −0.03 eV at 0, 0.00 eV at −1 and 0.00 eV at −2. In that cell they and the perfect crystal were last relaxed with four k-points in place of one, which by itself changed their energies by up to 0.02 eV. HSE06 wasn't run in that cell, and its energies at those charges are given the same changes. Any other charge takes the change of the nearest one that was repeated.", "As the Fermi level rises through the gap, the defect's charge goes from +2 to 0, then −2. (+2/0) lies 0.50 eV above the valence-band top and 1.33 eV below the conduction-band bottom. It takes more than one electron at once (negative U), and there the charge +1 lies 0.21 eV higher. (0/−2) lies 1.56 eV above the valence-band top and 0.27 eV below the conduction-band bottom. It takes more than one electron at once (negative U), and there the charge −1 lies 0.24 eV higher.", "Counting from the valence-band top, the study from r²SCAN+rVV10's energies, in HSE06's gap of 1.83 eV on r²SCAN's structure, has (+2/0) at 0.52 eV; (0/−2) at 1.50 eV.", "At a charge of 0, it has 3 S at 2.16 Å, where Sb had 3 S at 2.50 to 2.53 Å, and lies 0.4 Å off the site. At a charge of +2, it has 3 S at 1.99 Å, where Sb had 3 S at 2.50 to 2.53 Å, and lies 1.8 Å off the site. At a charge of −2, it has 2 S at 2.14 Å, where Sb had 3 S at 2.50 to 2.53 Å (of which 2 S are now 3.46 to 3.59 Å away), and lies 1.3 Å off the site, and one Sb atom has moved 1.0 Å off its site.", "The defect's own relaxation in HSE06 gained 0.04 eV at +2, 0.03 eV at +1, 0.02 eV at 0, 0.03 eV at −1 and 0.06 eV at −2.", "The following capture's numbers are only for information, and aren't settled, since one of its two states isn't counted as stable. At a charge of +2 the defect can capture an electron from the conduction-band bottom, which frees 1.13 eV. The atoms then move, by 7.6 amu^½ Å in mass-weighted distance, and give 0.71 eV to phonons, so the emission peaks at 0.41 eV. Of that relaxation, 0.06 eV is the correction for the cell's size, mostly for the ions' polarisation beyond it. The motion and its forces are only those within the cell. Any error in HSE06's gap passes into these energies. So this capture's relaxation probably includes a step from one well to another, which one pair of parabolas doesn't describe, and no phonon energy, Huang–Rhys factor, barrier or width is given. This capture is at the level (+2/+1), 0.71 eV above the valence-band top and 1.13 eV below the conduction-band bottom. That isn't among the levels above, since the state at a charge of +1 misses being stable by 0.21 eV where it comes nearest. In that state, with one unpaired electron and 67% of the atoms' spin on one P and two S, it has 3 S at 2.05 Å, where Sb had 3 S at 2.50 to 2.53 Å, and lies 0.7 Å off the site.", "That near the conduction-band bottom, and at so high a charge, (0/−2) may not lie in the gap at all, given the error of the correction for the cell's size."], "on DD-RSH-CAM": ["Our DFT code then relaxed the perfect cell and five of the defect's structures in DD-RSH-CAM, on the same lattice but without dispersion forces. The perfect cell's atoms moved by up to 0.03 Å, which gained 0.10 eV, and the defect's structures were given the same moves beforehand. The valence-band top and the gap of 1.81 eV are DD-RSH-CAM's by our DFT code for the crystal's own cell, whose atoms were relaxed likewise, but on a k-mesh and with its symmetry kept. That widened the gap by 0.01 eV. DD-RSH-CAM's share of exact exchange falls from 100% at short range to 9% at long range, which is the inverse of the crystal's electronic permittivity, and is half way between at 0.4 Å.", "At each structure's end our DFT code searched for a lower electronic state, with the net spin free. The atoms were held in that search, so it can miss a state that is lower only once they have moved. For the states that count it found none more than 0.03 eV lower.", "With r²SCAN+rVV10, VASP also relaxed the states that are stable or nearly so in a larger supercell, of 120 atoms whose images lie 16.0 Å apart, and corrected them likewise. That changed their energies by +0.07 eV at +2, −0.01 eV at +1, −0.03 eV at 0, 0.00 eV at −1 and 0.00 eV at −2. In that cell they and the perfect crystal were last relaxed with four k-points in place of one, which by itself changed their energies by up to 0.02 eV. DD-RSH-CAM wasn't run in that cell, and its energies at those charges are given the same changes. Any other charge takes the change of the nearest one that was repeated.", "As the Fermi level rises through the gap, the defect's charge goes from +2 to 0, then −2. (+2/0) lies 0.50 eV above the valence-band top and 1.31 eV below the conduction-band bottom. It takes more than one electron at once (negative U), and there the charge +1 lies 0.22 eV higher. (0/−2) lies 1.56 eV above the valence-band top and 0.25 eV below the conduction-band bottom. It takes more than one electron at once (negative U), and there the charge −1 lies 0.21 eV higher.", "Counting from the valence-band top, the study from r²SCAN+rVV10's energies, in HSE06's gap of 1.8 eV, has (+2/0) at 0.52 eV; (0/−2) at 1.50 eV. That puts (+2/0) 1.31 eV and (0/−2) 0.32 eV below HSE06's conduction-band bottom.", "At a charge of 0, it has 3 S at 2.16 Å, where Sb had 3 S at 2.50 to 2.53 Å, and lies 0.4 Å off the site. At a charge of +2, it has 3 S at 1.99 Å, where Sb had 3 S at 2.50 to 2.53 Å, and lies 1.8 Å off the site. At a charge of −2, it has 2 S at 2.14 Å, where Sb had 3 S at 2.50 to 2.53 Å (of which 2 S are now 3.45 to 3.59 Å away), and lies 1.3 Å off the site, and one Sb atom has moved 1.0 Å off its site.", "The defect's own relaxation in DD-RSH-CAM gained 0.03 eV at +2, 0.02 eV at +1, 0.01 eV at 0, 0.02 eV at −1 and 0.05 eV at −2.", "The following capture's numbers are only for information, and aren't settled, since one of its two states isn't counted as stable. At a charge of +2 the defect can capture an electron from the conduction-band bottom, which frees 1.09 eV. The atoms then move, by 7.9 amu^½ Å in mass-weighted distance, and give 0.68 eV to phonons, so the emission peaks at 0.41 eV. Of that relaxation, 0.06 eV is the correction for the cell's size, mostly for the ions' polarisation beyond it. The motion and its forces are only those within the cell. Any error in DD-RSH-CAM's gap passes into these energies. So this capture's relaxation probably includes a step from one well to another, which one pair of parabolas doesn't describe, and no phonon energy, Huang–Rhys factor, barrier or width is given. This capture is at the level (+2/+1), 0.72 eV above the valence-band top and 1.09 eV below the conduction-band bottom. That isn't among the levels above, since the state at a charge of +1 misses being stable by 0.22 eV where it comes nearest. In that state, with one unpaired electron and 66% of the atoms' spin on one P and two S, it has 3 S at 2.06 Å, where Sb had 3 S at 2.50 to 2.53 Å, and lies 0.7 Å off the site.", "That near the conduction-band bottom, and at so high a charge, (0/−2) may not lie in the gap at all, given the error of the correction for the cell's size."]}, "run_times": ["HSE06 single point, with a search for lower states, in our DFT code, 2 runs (60 atoms): 132 to 205 s each on 8 vCPUs (AMD EPYC).", "HSE06 relaxation, with a search for lower states, in our DFT code (60 atoms): 11 s on one H100.", "HSE06 band edges of the host in our DFT code, 2 runs (20 atoms): 21 to 49 s each on 16 vCPUs (AMD EPYC, Intel Xeon).", "HSE06 relaxation of the host's own cell in our DFT code (20 atoms): 162 s on 8 vCPUs (Intel Xeon).", "HSE06 relaxation, with a search for lower states, in our DFT code, 5 runs (60 atoms): 233 to 958 s each on 8 vCPUs (AMD EPYC, Intel Xeon).", "DD-RSH-CAM single point, with a search for lower states, in our DFT code, 2 runs (60 atoms): 189 to 339 s each on 8 vCPUs (AMD EPYC, Intel Xeon).", "DD-RSH-CAM relaxation, with a search for lower states, in our DFT code, 6 runs (60 atoms): 157 to 2,810 s each on 8 vCPUs (AMD EPYC, Intel Xeon).", "DD-RSH-CAM band edges of the host in our DFT code, 2 runs (20 atoms): 25 to 55 s each on 16 vCPUs (AMD EPYC, Intel Xeon).", "DD-RSH-CAM relaxation of the host's own cell in our DFT code (20 atoms): 129 s on 8 vCPUs (AMD EPYC).", "HSE06 single point of a reference in our DFT code, 2 runs (2 to 4 atoms): 9 to 18 s each on 8 vCPUs (AMD EPYC).", "r²SCAN+rVV10 single point, with a search for lower states, in our DFT code, 4 runs (60 atoms): 70 to 143 s each on 8 vCPUs (Intel Xeon).", "r²SCAN+rVV10 single point of a reference in our DFT code, 2 runs (2 to 4 atoms): 6 s each on 8 vCPUs (Intel Xeon).", "G₀W₀ of the host in our DFT code (20 atoms): 67 s on 16 vCPUs (Intel Xeon).", "G₀W₀ of a doped supercell in our DFT code, 2 runs (60 atoms): 62 to 72 s each on 16 vCPUs (Intel Xeon)."]}